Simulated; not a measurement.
{"formula": "CsNaB2Cl8", "space_group": "P-3", "property": "refractive index and optical absorption", "method": {"name": "r²SCAN+rVV10 by independent particles, moved to HSE06's gap, without excitons, local fields, phonons or spin–orbit coupling", "program": "dft", "known_error": "In our tests on 54 crystals with direct gaps over 1.2 eV, it missed the refractive index measured below the gap by 3% on average, while Abbe numbers were about a quarter too high, and absorption near the edge was often only half the measured."}, "notes": ["The onsets rest on HSE06's gap, which is too narrow in such halides, and leave out excitons, which lower a real edge and so take back part of that error. In our tests on five, that gap lay from 1.5 eV under the measured edge of absorption to 0.3 above it.", "The remaining notes are on the crystal's structure and ground state.", "The gap of a halide in r²SCAN+rVV10 is typically 25 to 35% too narrow, by our tests."], "structure": {"cell": {"a": 6.093, "c": 9.121}, "sites": [["Cs", "1a", 0, 0, 0], ["Na", "1b", 0, 0, 0.5], ["B", "2d", "1/3", "2/3", 0.2489], ["Cl", "2d", "1/3", "2/3", 0.0454], ["Cl", "6g", 0.0343, 0.3876, 0.315]], "relaxed_in": "r²SCAN+rVV10", "starting_structure": "a calculated one from the Alexandria database"}, "values": {"refractive_index_at_long_wavelengths": 1.68, "electronic_permittivity": 2.84, "refractive_index_at_589_nm": 1.7, "refractive_index_at_589_nm_by_polarisation": {"across c": 1.71, "along c": 1.7}, "birefringence_at_long_wavelengths": 0.007, "birefringence_at_589_nm": 0.008, "abbe_number": 54, "onset_of_direct_absorption_at_1_per_μm_eV": 7.61, "onset_above_band_gap_eV": 0.13, "onset_of_direct_absorption_at_10_per_μm_eV": 7.89, "direct_absorption_at_589_nm_per_μm": 0, "efficiency_of_an_ideal_solar_cell_0.5_μm_thick_by_direct_absorption_percent": 0.0}, "ground_state": {"method": "r²SCAN+rVV10", "program": "dft", "energy_above_hull_meV_per_atom": 2, "magnetic_order": "none"}, "notes_on_the_results": {"notes": ["Every transition is moved up by 0.82 eV, which makes the least direct gap 7.48 eV, as in HSE06. That is also its band gap.", "The transition across r²SCAN+rVV10's least direct gap, at Γ, is weak: its Kane energy 2|p|²/m is 0.08 eV, as a mean over polarisations (0.12 across c and 0.00 along c). That is summed over the 2 transitions within about 0.03 eV of the lowest. The first transition at that point whose mean Kane energy is 1 eV or more lies 0.40 eV higher.", "The polarisations' onsets lie close together: their spread, from where one reaches 1 per μm to where all do, is 0.01 eV.", "Up to 14 eV, the mean ε₂, smoothed by 0.1 eV, has peaks of 5.1 at 9.8 eV, 5.6 at 11.5 eV and 5.0 at 12.6 eV."]}, "run_times": {"this_property": ["HSE06 single point with band energies (12 atoms, 18 k-points, bands at 4 k-points): 15 s on 16 vCPUs (Intel Xeon).", "r²SCAN+rVV10 single point with independent-particle optics (12 atoms, 75 k-points, 103 bands, k·p interpolation between the k-points): 20 s on 4 vCPUs (AMD EPYC).", "r²SCAN+rVV10 single point with independent-particle optics (12 atoms, 75 k-points, 1 k-point for the optics, 38 empty bands): 11 s on 4 vCPUs (AMD EPYC).", "Together these used 6.1 vCPU-minutes."]}}